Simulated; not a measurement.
{"molecule": "TaCl4(NHtBu)", "what": "The cross section and rate for the ionisation of (tert-butylamido)tetrachlorotantalum by electrons, with its polarisability, in the gas", "formula": "C4H10Cl4NTa", "ligands": {"NHtBu": "tert-butylamido"}, "about": "Each species is calculated as one molecule in vacuum, in its lowest form found. Molecules are chosen to fill series, and some have never been made.", "series": ["The ions of TaCl4X, in the gas"], "method": {"structure": "The lowest form found of the neutral, a singlet, from starts that the learned potential OrbMol-v2 proposed. It was relaxed in ωB97X-D3(BJ), in PySCF.", "cross_section": "The binary-encounter-Bethe (BEB) model of Kim and Rudd (Phys. Rev. A 50, 3954), a formula with no fitted constant, on the binding and kinetic energies of Hartree–Fock orbitals from PySCF 2.15.1. Those are in def2-TZVP. The level with the largest share (94%) of the orbital that ωB97X-D3(BJ)'s ion lacks is moved to ωB97M-V's vertical ionisation energy, as is any that lies above that, and the others keep Hartree–Fock's energies, which are often too deep. The rates depend strongly on those levels, so they're rougher than the peak. It's the total over all the ions that a collision gives, but leaves out excitation followed by autoionisation. Orbitals of like energies are listed together. Atoms beyond Ne have that basis uncontracted, and SBKJC core potentials, after Huo and Kim (Chem. Phys. Lett. 319, 576). Ionisation from those cores is left out.", "on_G₀W₀'s_levels": "The same sum, on ωB97X-D3(BJ)'s orbitals in that basis, with their binding energies from PySCF's G₀W₀ (density-fitted, by analytic continuation), and with no level moved. Each estimates a band of the photoelectron spectrum, without spin–orbit coupling, though beyond about 20 eV a real band often breaks up into satellites. Levels that DFT puts deeper than 40 eV only keep DFT's energies, and are marked so. A level's make-up is Löwdin's, in the free atoms' orbitals.", "dipole_and_polarisability": "ωB97M-V without its VV10 term, in PySCF, with all electrons in x2c-TZVPPall and diffuse functions. The polarisability is the electronic part alone, from the dipole in small static fields."}, "checks_against_measurements": ["On 1 measured peak cross section of a transition metal's compound, BEB on Hartree–Fock's levels is off by 0.30 Å² (2.0%), but that is too few to judge. BEB on G₀W₀'s levels is off by 9.7%.", "The rates, and the cross sections away from the peak, aren't checked.", "On 23 measured first photoelectron bands of transition metals' compounds (mostly closed shells), G₀W₀ is off by a mean of 0.25 eV (2.6%) and at most 0.7 eV, which passes the limit of 5% that was set beforehand. Their deeper levels aren't checked.", "On 16 measured polarisabilities (of hydrides, halides, three metallocenes and OsO4), ωB97M-V is off by a mean of 0.31 Å³ (3.6%), which passes the limit of 6% that was set beforehand, as do its trends. It had no case like this one, so this counts as unchecked."], "vertical_ionisation_energy_eV": {"ωB97M-V": 9.91, "PBE0-D3(BJ)": 9.6, "r²SCAN-D4": 9.38, "B2GP-PLYP-D3(BJ)": 9.89}, "Hartree–Fock_orbitals_[binding_eV,kinetic_eV,electrons]": [[11.3, 38.0, 2, "moved to the ionisation energy"], [11.6, 26.1, 2], [12.3, 25.3, 6], [12.9, 27.0, 2], [13.4, 26.2, 2], [13.5, 22.7, 2], [13.5, 32.6, 2], [14.0, 31.4, 2], [14.2, 24.1, 2], [14.6, 26.1, 6], [14.7, 34.1, 2], [15.2, 27.3, 4], [15.7, 25.3, 4], [16.4, 28.7, 2], [17.3, 27.1, 2], [17.9, 31.5, 2], [18.6, 33.5, 2], [21.5, 37.7, 2], [26.1, 34.8, 4], [28.8, 38.5, 2], [29.0, 19.3, 2], [29.3, 15.9, 4], [30.0, 14.7, 2], [33.3, 45.3, 2], [53.1, 46.5, 6], [92.1, 36.2, 2], [306.3, 435.9, 8], [424.5, 601.8, 2]], "BEB_cross_section_Å²": {"10 eV": 0.011, "12 eV": 0.3, "15 eV": 2.41, "20 eV": 8.83, "30 eV": 18.0, "50 eV": 25.8, "70 eV": 27.5, "100 eV": 26.8, "200 eV": 21.3, "500 eV": 12.4, "1000 eV": 7.52}, "its_peak": {"eV": 75, "Å²": 27.5}, "BEB_rate_coefficient_for_Maxwellian_electrons_m³_per_s": {"kT = 2 eV": {"value": 3.7e-16, "with_the_methods'_highest_and_lowest_ionisation_energies": [3.7e-16, 4.2e-16]}, "kT = 3 eV": {"value": 3.8e-15, "with_the_methods'_highest_and_lowest_ionisation_energies": [3.8e-15, 4e-15]}, "kT = 5 eV": {"value": 3e-14, "with_the_methods'_highest_and_lowest_ionisation_energies": [3e-14, 3.1e-14]}, "kT = 10 eV": {"value": 1.8e-13, "with_the_methods'_highest_and_lowest_ionisation_energies": [1.8e-13, 1.8e-13]}}, "on_G₀W₀'s_levels": {"G₀W₀_levels_[binding_eV,kinetic_eV,electrons,make-up]": [[10.2, 38.9, 2, "44% N 2p, 36% Cl 3p"], [10.7, 26.6, 2, "98% Cl 3p"], [11.3, 25.6, 6, "95% Cl 3p"], [11.9, 27.7, 2, "73% Cl 3p"], [12.3, 25.2, 4, "79% Cl 3p"], [12.5, 32.3, 2, "50% C 2p, 27% Cl 3p"], [12.9, 25.4, 2, "73% Cl 3p"], [12.9, 32.3, 2, "52% C 2p, 25% H 1s"], [13.3, 28.5, 2, "49% Cl 3p"], [13.5, 28.1, 2, "43% C 2p, 30% H 1s"], [13.5, 33.9, 2, "33% C 2p, 20% Cl 3p"], [13.7, 26.3, 4, "57% Cl 3p"], [14.0, 26.7, 2, "37% C 2p, 26% H 1s"], [14.3, 24.5, 2, "62% Cl 3p"], [14.5, 26.8, 2, "41% C 2p, 23% H 1s"], [15.2, 29.4, 2, "51% C 2p, 27% H 1s"], [16.0, 27.7, 2, "62% C 2p, 23% H 1s"], [16.3, 32.4, 2, "47% C 2p, 22% N 2p"], [16.9, 33.5, 2, "39% C 2p, 27% N 2p"], [19.3, 38.6, 2, "27% N 2p, 25% H 1s"], [23.0, 35.6, 4, "47% C 2s, 31% H 1s"], [24.3, 19.1, 2, "85% Cl 3s"], [24.4, 16.0, 4, "90% Cl 3s"], [24.8, 39.7, 2, "32% C 2s"], [25.1, 14.7, 2, "80% Cl 3s"], [28.2, 45.6, 2, "38% N 2s, 29% C 2s"], [47.8, 46.4, 6, "97% Ta 5p", "DFT's"], [82.3, 36.6, 2, "97% Ta 5s", "DFT's"], [280.3, 435.5, 8, "99% C 1s", "DFT's"], [393.3, 601.3, 2, "100% N 1s", "DFT's"]], "BEB_cross_section_Å²": {"12 eV": 0.62, "15 eV": 4.25, "20 eV": 11.9, "30 eV": 22.3, "50 eV": 30.5, "70 eV": 32.0, "100 eV": 30.8, "200 eV": 24.0, "500 eV": 13.9, "1000 eV": 8.37}, "its_peak": {"eV": 71, "Å²": 32.0}, "BEB_rate_coefficient_for_Maxwellian_electrons_m³_per_s": {"kT = 2 eV": 5.9e-16, "kT = 3 eV": 5.7e-15, "kT = 5 eV": 4.1e-14, "kT = 10 eV": 2.2e-13}, "agreement": "Its first level, at 10.21 eV, is 3% above ωB97M-V's vertical ionisation energy. Its peak is 16% above that on Hartree–Fock's levels, and its rate at kT = 3 eV is 48% above theirs."}, "in_ωB97M-V": {"dipole_moment_D": 4.45, "mean_polarisability_Å³": 23.7}, "atoms_in_ωB97X-D3(BJ)_Å": "Ta 0.000 0.000 0.000; Cl -1.799 1.171 0.851; Cl 1.344 1.061 1.581; Cl 1.636 0.440 -1.562; Cl -1.416 -0.689 -1.726; C 2.528 -2.262 0.869; C 1.143 -2.599 1.425; C 1.077 -2.349 2.935; C 0.794 -4.056 1.101; N 0.122 -1.747 0.755; H 2.556 -2.412 -0.221; H 2.810 -1.223 1.087; H 3.280 -2.920 1.329; H 1.294 -1.296 3.164; H 0.076 -2.591 3.326; H 1.814 -2.979 3.456; H 1.520 -4.734 1.575; H -0.207 -4.317 1.482; H 0.814 -4.231 0.015; H -0.764 -2.241 0.658", "run_times": ["ωB97X-D3(BJ) relaxations of a neutral species, with its vibrations, and its single points in four functionals and with spin–orbit coupling, and its ions at that structure, its Hartree–Fock orbitals and its dipole in small fields, in PySCF (20 atoms): 2,330 s on 16 vCPUs (AMD EPYC).", "ωB97X-D3(BJ) single points of a neutral and its cation, with the neutral's Hartree–Fock orbitals and G0W0 levels, in PySCF (20 atoms): 754 s on 16 vCPUs (AMD EPYC)."]}